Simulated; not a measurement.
{"title": "A matched pair for the selective deposition of Mo: MoF₆, with no inhibitor, on Mo(110) and on H-terminated Si₃N₄", "precursor": "MoF₆ [molybdenum hexafluoride]", "co-reactant": "H₂ [hydrogen]", "series": ["Selective deposition: each precursor, with no inhibitor, on two surfaces. The first is bare Mo(110), and the second is β-Si₃N₄(0001) with 6.0 Si–H and 6.0 NH per nm²", "Selective deposition: MoF₆ [molybdenum hexafluoride], with no inhibitor, on two surfaces. The first is bare Mo(110), and the second is each member in turn"], "method": "Plane-wave PAW DFT, on periodic slabs. Learned potentials quenched any glass and proposed the poses and paths, and r²SCAN+rVV10 refined the lowest, so it gives the structures, bond lengths and charges. The other functionals' energies are single points on those structures, with hybrids only where the slab has a gap. A lower pose or path may exist, and only a few sorts of first reaction were searched.", "known_errors": "Such calculations failed our test of whether they predict a measured selectivity. A kinetic rule, which we fixed beforehand, turned their energies into a call of growth on one surface, on the other, or with no selectivity. It was right for 22 of 50 published cases (44%), where always saying “no selectivity” is right for 25. Of the 25 selective cases it got 6 and had 3 backwards, and it called 9 of the other 25 selective. Where all the functionals agreed it was right for 19 of 38. On 24 further cases it got 11, as does that same guess. This tests the slabs, the energies and that rule together, and says nothing of any one energy's accuracy. The simpler comparisons of rates that are given here weren't tested themselves, and neither they nor the methods' agreement should be read as a forecast of whether or where a film grows. Each surface is one small, ideal patch, which is taken to stay as it is. A rate is that of the most reactive site that was found, however scarce, so a face with few such sites can seem as reactive as one with many. Steps, grain boundaries, dirt, later reactions, the precursor's decomposition in the gas and the growth of nuclei are left out, so a ratio of first steps' rates isn't a film's selectivity. This method's transition states missed our check against measurements: r²SCAN+rVV10 put 18 of 19, mostly of small molecules on silicon and metals, lower against the gas than experiments do, and was off by 0.38 eV on average (76% of their mean size, or 3.7 decades in a rate at 250 °C), and rev-vdW-DF2 by 0.30 eV (59%). A second check judged r²SCAN+rVV10's mean errors by pass marks that we fixed beforehand. Its measurements are mostly of small molecules, and its desorptions mostly of weakly bound ones, near 200 K. The 55 free-energy barriers to desorption from metals were 22% off, mostly too high, which passes, but is no better than guessing one value for all (rev-vdW-DF2 was 30% off, mostly too low, and misses). Without Au and Ag r²SCAN+rVV10's error is 32%, which would miss. The 31 on bare oxides and graphite were 18% off, which passes (rev-vdW-DF2 was 29% off, and misses). The 20 prefactors of desorption were 1.5 decades off, mostly too high, which only just passes, but is no better than guessing one value for all. The 16 free-energy barriers to a first reaction on metals were 26% off, mostly too low, which misses (rev-vdW-DF2 was 26% off, mostly too low, and misses). The 14 free-energy barriers to a layer's decomposition on metals were 51% off, mostly too high, which misses, and is no better than guessing one value for all (rev-vdW-DF2 was 50% off, and misses). The worst was four times too high, in a perfect layer that left its fragments no free site, and 3 more layers gave no value. The 10 chances that a precursor reacts at a collision were 4.2 decades off, too high in 8, which misses, and is no better than guessing one value for all (rev-vdW-DF2 was 4.0 decades off, too high in 8, and misses). About half of those references are our estimates from the dose that saturates a face, whereas the calculation is for its best site. The 12 chances that H₂ or CH₄ reacts at a collision with a metal were 1.6 decades off, too high in 12, which passes (rev-vdW-DF2 was 1.0 decades off, too high in 10, and passes). The 43 full layers' densities were 27% off, which misses. On metals the outcome was right for 42 of 43 molecules that react on heating, and 18 of 27 that leave whole, which misses. Another 5 of its slowest cases hadn't ended. No rate was checked for a precursor of Mo, Ru or Hf, on a native oxide, or for any precursor on a layer.", "definitions": "Energies are electronic ones, in eV, with no zero-point term. A binding energy, a top and a reaction energy count from the surface and the molecule apart, and are negative where they lie lower. A reaction's top is its highest saddle, or what stands in for one, and its products may lie higher still. Its barrier is that top above the whole molecule's bound state, as it's given. No barrier was searched between that state and the gas or a path's start, so the desorption barrier is taken as the binding's size. A reaction's values are those of the site where its path was followed, and its product may lie lower at another. A table of the fastest reaction's rates takes each method's own fastest at each temperature. A star marks what is bound to the surface, and ·H a molecule or ligand that has taken up a hydrogen.", "rates": {"about": "Rates are by transition-state theory, from each named method's energies on r²SCAN+rVV10's structures, with a value for each temperature. The spread is the range of the methods' logarithms. rev-vdW-DF2 and optB88-vdW are close kin, so their agreement shows little. Gases are ideal, with their translation, rigid rotation, symmetry number and spin. Calculated vibrations are r²SCAN+rVV10's harmonic ones, of the whole molecule and of the surface's light atoms that it engages. A small imaginary one counts as real, and any under 50 cm⁻¹ is raised to that. Estimated vibrations come from a rule of ours, which turns a gas's rigid motions into soft vibrations and is fitted to calculated ones, so their prefactors are only typical ones. On 919 calculated states, most of them outside that fit, it misses the free energy's thermal part by 12% on average (about 13-fold in a rate at 280 °C), and by far more with bulky ligands, so it's shifted to match a like calculated state where there is one. Every site is taken to cover 0.2 nm², to match the calculated one, to ignore its neighbours and to trap each molecule that strikes it while it's empty. Desorption follows from that by detailed balance. “At once” marks a constant over kT/h, about 10¹³ s⁻¹, where this theory fails and no spread is given. A reaction's rate is how fast an unreacted site is converted for good, if that were its only reaction. A product can fall back until its by-product leaves, or until a further step uses it up, which is assumed to take a second. Only the time that a site spends unreacted is counted, unless a reaction's note says otherwise, so a rate can exceed that step's. A reaction with no barrier, whose product lies below the bound molecule, is taken straight from the gas, with no wait as that molecule, so its rate is an upper limit. An H atom that splits off an arriving molecule on a metal is assumed not to return. The rate includes the wait for a molecule, so it can't exceed the collisions, and methods that all reach that limit may still differ on the barrier. Tunnelling, other conformers and a weakly bound molecule's free gliding are left out, so the spread isn't the whole error. These are single steps on an ideal face, and not rates of growth.", "celsius": [250, 400, 550], "pressures_Pa": {"precursor": 10, "co-reactant": 100}}, "surfaces": {"Mo(110)": {"is": "bare Mo(110)", "work_function_eV": {"r²SCAN+rVV10": 4.74}}, "H-terminated Si₃N₄": {"is": "β-Si₃N₄(0001) with 6.0 Si–H and 6.0 NH per nm²", "note": "The crystal's own narrow channels run straight through the slab, to its held back.", "slab's_band_edges_from_the_vacuum_eV": {"r²SCAN+rVV10": {"highest_filled": -5.17, "lowest_empty": -0.59}, "HSE06-D3(BJ)": {"highest_filled": -5.73, "lowest_empty": -0.74}}}}, "precursor_on_the_clean_surfaces": {"Mo(110)": {"cell": "1.12 nm², 64 atoms before the gas, 3×3 k-points and 570 eV", "whole_molecule": {"held_by": "4 bonds between its F and the face's Mo and 2 bonds between its Mo and the face's Mo", "shortest_distances_Å": {"its F to the face's Mo": 2.07, "its Mo to the face's Mo": 3.21}, "its_most_stretched_bond": "Mo–F, by 13%", "bader_charge_of_the_bound_molecule_e": -1.64, "binding_energy_eV": {"r²SCAN+rVV10": -3.39, "rev-vdW-DF2": -2.59, "optB88-vdW": -2.79, "spread": "0.80 eV (24%)"}, "vibrations": "calculated", "desorption": {"log10_prefactor_per_second_at_400_C": 15.7, "log10_rate_constant_per_second": {"r²SCAN+rVV10": [-15.9, -8.8, -4.3], "rev-vdW-DF2": [-8.1, -2.8, 0.6], "optB88-vdW": [-10.0, -4.3, -0.7], "spread": [7.8, 6.0, 4.9]}}}, "fastest_reaction_by_r²SCAN+rVV10_at_400_C": {"equation": "MoF₆ → MoF₄* + F* + F*", "doubts": ["Some of these results are doubtful; see the notes after them."], "sort": "a reaction in which its Mo–F bond parts", "bader_charge_of_the_gas's_atoms_at_its_end_e": -3.02, "reaction_energy_eV": {"r²SCAN+rVV10": -6.16, "rev-vdW-DF2": -5.26, "optB88-vdW": -5.4, "spread": "0.90 eV (15%)"}, "vibrations": "calculated", "notes_on_the_results": {"doubts": ["No barrier was found on the path to its product, so its rate is an upper limit.", "Its reaction energy is that of a lower form of the product, to which no way was calculated."]}}, "log10_rate_of_the_fastest_reaction_per_site_per_second": {"r²SCAN+rVV10": [4.2, 4.1, 4.1], "rev-vdW-DF2": [4.2, 4.1, 4.1], "optB88-vdW": [4.2, 4.1, 4.1], "spread": [0.0, 0.0, 0.0]}, "other_reactions": [{"equation": "MoF₆ → MoF₄* + F* + F*, in which further bonds part too", "doubts": ["Some of these results are doubtful; see the notes after them."], "r²SCAN+rVV10": {"top_eV": -3.38, "reaction_energy_eV": -6.08}, "notes_on_the_results": {"doubts": ["Bonds other than its own changed too, and the energies include that.", "Its reaction energy is that of a lower form of the product, to which no way was calculated."]}}]}, "H-terminated Si₃N₄": {"cell": "1.50 nm², 141 atoms before the gas, 1×1 k-points and 570 eV", "doubts": ["Some of these results are doubtful; see the notes after them."], "whole_molecule": "No adsorbed state in which it stays whole is given.", "fastest_reaction_by_r²SCAN+rVV10_at_400_C": {"equation": "Si–H* + MoF₆ → Si–F* + MoHF₅", "sort": "a swap of its F for the hydrogen of the face's Si–H", "lengths_at_its_top_Å": {"Si–H, parting": 1.78, "Si–F, forming": 1.93, "Mo–H, forming": 1.84}, "top_eV": {"r²SCAN+rVV10": 0.3, "rev-vdW-DF2": 0.48, "optB88-vdW": 0.35, "HSE06-D3(BJ)": 0.39, "spread": "0.18 eV (60%)"}, "reaction_energy_with_the_by_product_in_the_gas_eV": {"r²SCAN+rVV10": -0.32, "rev-vdW-DF2": -0.19, "optB88-vdW": -0.19, "HSE06-D3(BJ)": -0.48, "spread": "0.29 eV (91%)"}, "desorption_barrier_of_the_by_product_eV": {"r²SCAN+rVV10": 0.48, "rev-vdW-DF2": 0.33, "optB88-vdW": 0.48, "HSE06-D3(BJ)": 0.49, "spread": "0.16 eV (33%)"}, "vibrations": "calculated"}, "log10_rate_of_the_fastest_reaction_per_site_per_second": {"r²SCAN+rVV10": [-3.7, -2.9, -2.3], "rev-vdW-DF2": [-5.4, -4.2, -3.4], "optB88-vdW": [-4.2, -3.3, -2.6], "HSE06-D3(BJ)": [-4.5, -3.5, -2.9], "spread": [1.7, 1.3, 1.1]}, "other_reactions": [{"equation": "MoF₆ → MoF₅* + F*, opening one of the face's Si–N bonds", "r²SCAN+rVV10": {"top_eV": 1.37, "reaction_energy_eV": 0.12}, "notes_on_the_results": {"doubts": ["At 400 °C its product mostly falls back."]}}], "notes_on_the_results": {"doubts": ["No bound state is given, since the lowest pose that seemed whole has one or more of its halogens bonded to the face, and so has reacted."]}}}, "co_reactant_on_the_clean_surface": {"Mo(110)": {"cell": "1.12 nm², 64 atoms before the gas, 3×3 k-points and 510 eV", "whole_molecule": {"held_by": "2 bonds between its H and the face's Mo", "shortest_distances_Å": {"its H to the face's Mo": 1.88}, "its_most_stretched_bond": "H–H, by 17%", "bader_charge_of_the_bound_molecule_e": -0.17, "binding_energy_eV": {"r²SCAN+rVV10": -0.5, "rev-vdW-DF2": -0.4, "optB88-vdW": -0.35, "spread": "0.15 eV (30%)"}, "vibrations": "calculated", "desorption": {"log10_prefactor_per_second_at_400_C": 14.4, "log10_rate_constant_per_second": {"r²SCAN+rVV10": [10.2, 11.2, 11.7], "rev-vdW-DF2": [11.1, 11.9, 12.3], "optB88-vdW": [11.6, 12.3, 12.6], "spread": [1.4, 1.1, 0.9]}}}, "fastest_reaction_by_r²SCAN+rVV10_at_400_C": {"equation": "H₂ → H* + H*", "doubts": ["Some of these results are doubtful; see the notes after them."], "sort": "scission of its H–H bond", "lengths_at_its_top_Å": {"H–H, parting": 1.06}, "bader_charge_of_the_gas's_atoms_at_its_end_e": -0.98, "barrier_eV": {"r²SCAN+rVV10": 0.05, "rev-vdW-DF2": 0.07, "optB88-vdW": 0.08, "spread": "0.03 eV"}, "top_eV": {"r²SCAN+rVV10": -0.45, "rev-vdW-DF2": -0.34, "optB88-vdW": -0.27, "spread": "0.18 eV (40%)"}, "reaction_energy_eV": {"r²SCAN+rVV10": -1.62, "rev-vdW-DF2": -1.41, "optB88-vdW": -1.33, "spread": "0.29 eV (18%)"}, "vibrations": "calculated", "log10_prefactor_per_second_at_400_C": 13.0, "notes_on_the_results": {"doubts": ["By r²SCAN+rVV10 at 400 °C its H could return within a second, so its rate holds only if that H is carried off."]}}, "log10_rate_of_the_fastest_reaction_per_site_per_second": {"r²SCAN+rVV10": [6.2, 6.2, 6.1], "rev-vdW-DF2": [6.2, 6.1, 6.0], "optB88-vdW": [6.2, 6.0, 5.9], "spread": [0.0, 0.2, 0.2]}}}, "comparison": {"about": "These are calculated steps on ideal slabs, and no forecast of whether or where a film grows, even where the methods agree. A rule that we built on such steps called 22 of 50 published cases of selective deposition rightly (44%), where always saying “no selectivity” gets 25. What follows comes from the same states as the rates above. The precursor's uptake is how often an empty site gains it for at least a second. Where the bound molecule stays that long, every collision is assumed to count, less any that a calculated saddle before that state turns back. Otherwise it's the collisions times the chance of its likeliest reaction that leaves its central atom there. It has a range where a product can fall back or carry that atom off, or where the whole molecule, if it ignored its neighbours, would fill most sites but leaves within a second, as the further step that uses that state up takes a second or no time. Where r²SCAN+rVV10 has a by-product leave within that second, its calculated exit is the further step, and gives no range.", "log10_of_the_precursor's_uptake_on_Mo(110)_over_that_on_H-terminated Si₃N₄": {"r²SCAN+rVV10": ["7.9 to 19.4", "7.0 to 18.9", "6.4 to 18.5"], "rev-vdW-DF2": ["9.6 to 21.0", "8.3 to 20.1", "7.5 to 19.5"], "optB88-vdW": ["8.4 to 19.4", "7.4 to 18.8", "6.7 to 18.5"], "spread": [1.7, 1.3, 1.1]}, "at_400_C": "By r²SCAN+rVV10, on Mo(110) the precursor binds by 3.4 eV and stays, and is assumed to be taken up at every collision, which is an upper limit, as any barrier on its way in is left out. On H-terminated Si₃N₄ the precursor is taken up by reacting (MoF₆ → MoF₅* + F*, opening one of the face's Si–N bonds), at under 10^-10 s⁻¹, or at about 10^-3 s⁻¹ if the product of another path (Si–H* + MoF₆ → Si–F* + MoHF₅), which can fall back or desorb, is used up at once. On H-terminated Si₃N₄ that reaction may have an easier way than the one that is given, so the rate may be too low. On H-terminated Si₃N₄ the precursor also reacts and leaves again (Si–H* + MoF₆ → Si–F* + MoHF₅), at about 10^-3 s⁻¹, which doesn't deposit its central atom but changes the face. Its calculated uptake is at least tenfold faster on Mo(110) by all 3 methods."}, "run_times": {"about": "Measured hours of all the calculations that this pair draws on, most of which other records share. A card is a GPU.", "programs": ["dft", "dft", "PET-MAD-S 1.6.0", "simple-dftd3 1.7"], "r²SCAN+rVV10": {"core_hours": 1013.84}, "rev-vdW-DF2": {"core_hours": 48.41}, "optB88-vdW": {"core_hours": 61.34}, "HSE06-D3(BJ)": {"core_hours": 17.16}, "searches, and other runs": {"core_hours": 167.94, "card_hours": 0.19}}}